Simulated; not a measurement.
{"formula": "SrAu2Sn2", "space_group": "P4/nmm", "property": "electric field gradients and quadrupole couplings", "method": {"name": "r²SCAN", "program": "dft", "known_error": "These runs use's own PAW data, which differ from the ground state's."}, "notes": ["The gradients are for atoms at rest. Vzz is the tensor's principal value of largest size. A coupling is the size of eQVzz/h, for the isotope's tabulated quadrupole moment Q (Stone, IAEA, INDC(NDS)-0833, 2021). A site's number counts its element's sites in the structure's order.", "Spin–orbit coupling is left out, which can move the gradients at and beside Au and Sn. In our tests it moved some heavy elements' by next to nothing, and Bi's in Bi₂Se₃ by over half."], "caution": "Some of these results are doubtful; see the notes after them.", "structure": {"origin_choice": 2, "cell": {"a": 4.723, "c": 11.295}, "sites": [["Sr", "2c", 0.25, 0.25, 0.2379], ["Au", "2a", 0.75, 0.25, 0], ["Au", "2c", 0.25, 0.25, 0.6355], ["Sn", "2b", 0.75, 0.25, 0.5], ["Sn", "2c", 0.25, 0.25, 0.8729]], "relaxed_in": "r²SCAN", "starting_structure": "a calculated one from the Materials Project"}, "values": {"sites": {"Sr": {"Vzz_1e21_V_per_m2": 1.55, "asymmetry": 0.0, "isotope": "87Sr", "quadrupole_coupling_size_MHz": 11.4, "highest_NQR_line_MHz": 1.9}, "Au1": {"Vzz_1e21_V_per_m2": -7.92, "asymmetry": 0.0, "Vzz_axis": "along c", "isotope": "197Au", "quadrupole_coupling_size_MHz": 105, "highest_NQR_line_MHz": 52.4}, "Au2": {"Vzz_1e21_V_per_m2": -4.94, "asymmetry": 0.0, "Vzz_axis": "along c (towards a neighbouring Sn)", "isotope": "197Au", "quadrupole_coupling_size_MHz": 65.4, "highest_NQR_line_MHz": 32.7}, "Sn1": {"Vzz_1e21_V_per_m2": -11.0, "asymmetry": 0.0}, "Sn2": {"Vzz_1e21_V_per_m2": 0.9, "asymmetry": 0.0}}}, "ground_state": {"method": "r²SCAN", "program": "dft", "energy_above_hull_meV_per_atom": 0, "magnetic_order": "none"}, "notes_on_the_results": {"notes": ["At Au1, a coarser mesh of k-points changes the gradient by 8%.", "At Au2, a coarser mesh of k-points changes the gradient by 9%.", "By Löwdin's projections in the DFT code, Au1's d orbitals hold 9.66 electrons, and dxy + dx²−y² − (dxz + dyz)/2 − dz² is +0.01, with z along the axis of Vzz; Au2's d orbitals hold 9.62 electrons, and dxy + dx²−y² − (dxz + dyz)/2 − dz² is 0.00, with z along the axis of Vzz. These counts move charge from anions to cations, so they compare only between sites with like neighbours, and to about 0.03 electron. A positive imbalance makes Vzz more positive, but uneven p orbitals, which aren't counted, often outweigh it.", "The gradient at Au1 and Au2 is less sure than the known error says. Those of linear gold(I) were 11 to 38% too small, and those of square-planar gold(III) up to 1.9 mm/s off, most of all where the measured one is near zero.", "At Sr, Sn1 and Sn2, a coarser mesh of k-points may change the gradient by up to a quarter, or by 0.04 × 10²¹ V/m² where it is small."]}, "run_times": {"this_property": ["r²SCAN single point with electric field gradients (10 atoms, 1,440 k-points): 2.7 min on 4 vCPUs (Intel Xeon).", "r²SCAN single point with electric field gradients on a coarser k-mesh as a check (10 atoms, 726 k-points): 65 s on 4 vCPUs (Intel Xeon).", "r²SCAN single point (10 atoms, 384 k-points): 25 s on 4 vCPUs (AMD EPYC).", "Together these used 17 vCPU-minutes."]}}